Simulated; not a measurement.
{"step": "CHNH2* → CHNH* + H*", "face": "Pt(111)", "about": "Part of a network of reactions for the thermal atomic layer deposition of Pt on itself. The slab was cut from the crystal at rev-vdW-DF2's lattice (a = 3.954 Å), and is 6.8 Å thick, with its lowest 50% of atoms held. In rev-vdW-DF2's tests of this slab with Cl, CO and an adatom, a finer k-mesh than the energies' moved an energy of adsorption by up to 0.02 eV (1.5%), a wider cell (where the site was the same) by 0.03 eV (1.7%), and more held layers by 0.04 eV (2.7%), where the percentages are of those energies' mean size.", "method": "Plane-wave PAW DFT in our DFT code. rev-vdW-DF2 made the structures and vibrations, from starts that learned potentials proposed, and r²SCAN+rVV10, optB88-vdW and RPBE are single points on those structures. optB88-vdW is close kin to rev-vdW-DF2, so their agreement shows little, and RPBE has no dispersion, so it binds large fragments too weakly. A star marks what is adsorbed. Each fragment is alone in its cell on a clean face, where a film that grows is crowded and rough. Energies are electronic, with no zero-point energy unless they say so. The slab is Pt76, with its lowest 38 atoms held, in a cell of 1.29 nm² by 25 Å, with a dipole correction. Its k-mesh is 2×2 shifted for structures and 3×3 shifted for energies, which are extrapolated from a Gaussian smearing of 0.2 eV. Each energy had a search for lower electronic states. rev-vdW-DF2's also tested for a magnet, and the other methods have spin only where it found one. Wavenumbers are with the slab held still, so by the reduced mass the stretch of a bond to one of its atoms is too low, by up to about half where that atom is much the lighter. Reactants and products are each at their lowest found, and apart, from runs that aren't among those timed here. Atoms count as bonded within 1.22 times the sum of their covalent radii plus 0.1 Å, and hollows of different stacking aren't told apart.", "search": "The learned potential PET-MAD began 18 scans and 40 guesses with the bonds half made, and refined the lowest, which it also tried at 24 other places. Another learned potential climbed from 32 copies of the lowest tops. DFT tried 3 of the lowest paths, and a lower one may exist. Moves between sites and conformers are taken to be faster than the step. One calculator jumped between all these structures, which is the likely cause of any warning on its trajectory's energy.", "known_errors": ["Against 15 barriers of small molecules on Ru, Rh, Ir and NiAl, derived from measurements (three are those of functionals that match molecular beams, one of them RPBE), the mean absolute error was 0.41 eV (46% of the mean size) in rev-vdW-DF2, 0.50 (55%) in r²SCAN+rVV10, 0.35 (39%) in optB88-vdW and 0.16 (18%) in RPBE. On average rev-vdW-DF2 put the 7 from the gas 0.56 eV (77%) too low, the 5 splittings on the surface 0.29 eV (31%) too low and the 3 recombinations 0.28 eV (22%) too high. In rev-vdW-DF2, 29 differences between them of over 0.2 eV (0.87 on average) were 58% off, and 86% had the right sign. So rev-vdW-DF2 missed our pass mark (0.2 eV and 25%, with differences under 50% off and 85% right in sign). RPBE met it. Trends between faces are barely tested. No measured case had a halogen, a precursor or a large ligand, or was on Mo or a silicide.", "A random 162 steps were searched again on PET-MAD alone, about three times as hard and from another seed. In rev-vdW-DF2 its top was over 0.1 eV lower (about 14% of a typical barrier) in 24, and that much higher in 11. Only 10 of the lower ones were converged saddles that lead to the products, and those were at most 0.5 eV lower.", "As a test of the program alone, VASP made r²SCAN+rVV10 single points on the same structures for 1099 steps of smaller fragments without spin. Its barriers differed from our DFT code's by a mean 0.004 eV (0.6% of their mean size), and by at most 0.03."], "outcome": "The top is a saddle that was converged on DFT's forces, with a negative curvature along its mode. DFT relaxations from its two sides gave the structures before and after it. Those could stop at 0.05 eV/Å, so either may be a shelf and no true minimum.", "top_above_the_reactants_eV": {"rev-vdW-DF2": 0.97, "r²SCAN+rVV10": 1.03, "optB88-vdW": 0.99, "RPBE": 1.02, "range": "0.06 eV, 6% of their mean size (0.06 eV without RPBE)"}, "reaction_energy_eV": {"rev-vdW-DF2": 0.17, "r²SCAN+rVV10": 0.15, "optB88-vdW": 0.17, "RPBE": 0.15, "range": "0.02 eV, 13% of their mean size (0.02 eV without RPBE)", "signs": "agree"}, "rates": {"about": "By transition-state theory, at kT/h over the highest in free energy of the top and the two sides, with no tunnelling, diffusion or count of equivalent paths. Where two fragments meet, a constant is per site, and is to be multiplied by both coverages. The adsorbate's atoms vibrate harmonically on a rigid slab, with imaginary modes and those under 50 cm⁻¹ raised to that, which understates the entropy of what is loosely bound.", "°C": [200, 300, 400], "forward": {"rev-vdW-DF2_zero_point_change_to_the_top_eV": -0.23, "rev-vdW-DF2_prefactor_over_the_top_at_300_°C_per_s": "1.1e+13", "log10_rate_constant_per_s": {"rev-vdW-DF2": [5.1, 6.6, 7.6], "r²SCAN+rVV10": [4.5, 6.1, 7.2], "optB88-vdW": [4.8, 6.3, 7.4], "RPBE": [4.5, 6.1, 7.2], "range": [0.6, 0.5, 0.4], "range_without_RPBE": [0.6, 0.5, 0.4]}}, "backward": {"rev-vdW-DF2_zero_point_change_to_the_top_eV": -0.04, "rev-vdW-DF2_prefactor_over_the_top_at_300_°C_per_s": "3.4e+12", "log10_rate_constant_per_s": {"rev-vdW-DF2": [4.4, 5.8, 6.8], "r²SCAN+rVV10": [3.5, 5.1, 6.2], "optB88-vdW": [4.1, 5.6, 6.7], "RPBE": [3.6, 5.2, 6.3], "range": [0.9, 0.7, 0.6], "range_without_RPBE": [0.9, 0.7, 0.6]}}}, "in_rev-vdW-DF2": {"apart": {"CHNH2*": "C to 2 Pt; N to 1 Pt", "CHNH*": "C to 1 Pt; N to 1 Pt", "H*": "H to 3 Pt"}, "along_the_path": {"before": {"eV_against_the_top_on_the_structures_mesh": -0.97, "parting_N3–H4_Å": 1.03, "bonded": "C to 2 Pt; N to 1 Pt"}, "top": {"eV_against_the_top_on_the_structures_mesh": 0.0, "parting_N3–H4_Å": 1.49, "bonded": "C to 2 Pt; N to 1 Pt; H to 1 Pt"}, "after": {"eV_against_the_top_on_the_structures_mesh": -0.64, "parting_N3–H4_Å": 3.09, "bonded": "C to 2 Pt; N to 1 Pt; H to 1 Pt"}}, "at_the_top": {"bonds_to_the_slab_Å": {"C1–Pt(s)": [2.04, 2.12], "N3–Pt(s)": [2.08], "H4–Pt(s)": [1.72]}, "own_bonds_Å": {"C1–H2": 1.1, "C1–N3": 1.38, "N3–H5": 1.03}, "bader_charge_e": 0.03, "bader_charges_e": {"C1": 0.29, "H2": 0.09, "N3": -0.97, "H4": 0.22, "H5": 0.4}, "work_function_eV": {"clean": 5.95, "with_it": 5.31}, "d_band_centre_of_the_bonded_atoms_when_clean_eV": -2.18, "largest_move_of_a_slab_atom_Å": 0.21, "wavenumbers_cm-1": "1124i 255 308 393 435 537 651 765 818 1035 1068 1201 1223 2966 3350", "structure_Å": "C1 0.00 0.00 1.59; H2 0.49 -0.46 2.46; N3 -0.95 0.97 1.86; H4 -2.29 0.46 1.47; H5 -0.86 1.51 2.73; Pt(s) -0.67 -1.18 0.07; Pt(s) 1.45 0.61 0.16; Pt(s) -1.14 1.92 0.02; Pt(s) -3.28 0.09 0.11"}}, "run_times": ["a search for a fragment's poses with the learned potential PET-MAD (81 atoms): 250 s on 16 vCPUs (Intel Xeon).", "a search for a step's saddles with the learned potential PET-MAD (81 atoms): 738 s on 16 vCPUs (AMD EPYC).", "rev-vdW-DF2 search for a saddle and its ends in our DFT code, with the learned potential PET-MAD choosing the steps (81 atoms): 1,193 s on 16 vCPUs (AMD EPYC).", "rev-vdW-DF2 relaxation of a slab in our DFT code (76 atoms): 85 s on 16 vCPUs (Intel Xeon).", "rev-vdW-DF2 single point on a slab in our DFT code, with a search for lower electronic states, 3 runs (76 to 81 atoms): 26 to 548 s each on 16 vCPUs (AMD EPYC).", "r²SCAN+rVV10 single point on a slab in our DFT code, with a search for lower electronic states, 2 runs (76 to 81 atoms): 201 to 536 s each on 16 vCPUs (AMD EPYC, Intel Xeon).", "optB88-vdW single point on a slab in our DFT code, with a search for lower electronic states, 2 runs (76 to 81 atoms): 80 to 106 s each on 16 vCPUs (AMD EPYC).", "RPBE single point on a slab in our DFT code, with a search for lower electronic states, 2 runs (76 to 81 atoms): 88 to 101 s each on 16 vCPUs (AMD EPYC, Intel Xeon).", "searches for saddles and their ends with a learned potential, and not DFT (81 atoms): 22 s on one shared H100.", "rev-vdW-DF2 force constants of an adsorbate by finite differences in our DFT code (81 atoms): 684 s on 16 vCPUs (AMD EPYC)."]}